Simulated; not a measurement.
{"material": "bilayer 3R-MoS₂", "family": "van der Waals bilayers", "design": {"layer": "3R-MoS2"}, "joint": "bilayer 3R-MoS₂", "method": "Two layers in vacuum, at 0 K, with their atoms and lattice relaxed in r²SCAN+rVV10 (PAW, 500 eV, and 700 eV for the lattice). They are also pressed up to 1.2 Å closer and relaxed again, and the lower minimum is kept. Stiffnesses are those between the layers' centres of mass, with each plane of atoms free to move as a whole, and that for shear is the mean of two directions. The parted layers keep the joint's lattice. Where a crystal has two unlike gaps that alternate, only one is calculated. Band gaps are found on a k-mesh, where any spin–orbit shift is r²SCAN's, and any shift to HSE06 is interpolated from a mesh that may be coarser. Energies and forces have no spin–orbit coupling or dipole correction. No other stacking, magnetic order or charge-density wave is sought.", "check_against_measurements": {"summary": "Against the shear modes of few-layer graphene, hBN and 18 stacks of chalcogenides, measured by Raman scattering or pump and probe, the mean shear stiffness was 38% off in a change between two of them, and it met the check's bar only without Bi₂Te₃ (Zhao et al., 2014), which had been set aside beforehand. It was too low in every case, and by 26 to 62% in the tellurides, among them MnBi₂Te₄ (Bartram et al., 2022), the only magnet or ternary, and one crystal's softer direction was threefold off (Froehlicher et al., 2017). Against breathing modes the normal stiffness was too low in 17 of 20 crystals, and most of its error is from Bi₂Te₃ and MnBi₂Te₄, whose measurements others contradict. The gap was 0.15 Å wider on average than 26 bulk crystals' (Crystallography Open Database), or 0.08 Å without the four whose outermost atoms are pnictogens. The work of separation missed its bar, and at 0.19 J/m² off in a change did no better than predicting none.", "properties": {"shear stiffness": {"bar": "met", "least_change_taken_as_resolved": "40%"}, "normal stiffness": {"bar": "missed, with an error in a change of 76% on all 20 crystals, against a bar of 28%, and 104% for predicting no change", "least_change_taken_as_resolved": "80%"}, "gap between the layers": {"bar": "missed, with an error in a change of 0.33 Å, against a bar of 0.15, and 0.64 for predicting no change", "least_change_taken_as_resolved": "0.35 Å"}}, "failed": {"work of separation": "an error in a change of 0.19 J/m², against a bar of 0.10 and 0.19 for predicting no change"}}, "start": "The layers began as they lie in a measured crystal (the Crystallography Open Database's entry 9007661; Schönfeld et al., Acta Crystallographica B, 1983). Their gap began at 3.12 Å. Once relaxed, they were pressed 1.2 Å closer and relaxed again, which led to the same energy, within 0.002 J/m².", "spins": "The calculation has no spin polarisation.", "k_mesh": [20, 20], "values": {"normal_stiffness_GPa_per_nm": 68.2, "breathing_mode_per_cm": 35.5, "breathing_mode_share_of_rigid_motion": 1.0, "shear_stiffness_GPa_per_nm": 24.2, "shear_modes_per_cm": [21.2, 21.2], "gap_between_outermost_nuclei_angstrom": 3.106, "nearest_atoms": "S–S", "nearest_distance_angstrom": 3.61, "work_of_separation_J_per_m2": 0.342, "rigid_pull_angstrom_and_J_per_m2": [[-0.3595, 0.066], [-0.1795, 0.0136], [0.0005, 0.0], [0.1805, 0.0094], [0.3605, 0.0312], [0.5405, 0.0586], [0.7205, 0.0875], [0.9005, 0.1157], [1.0805, 0.1418]], "one_layer_as_it_lies_in_the_joint": {"method": "HSE06 plus r²SCAN's spin–orbit shift", "band_gap_eV": 2.08}, "bilayer": {"method": "HSE06 plus r²SCAN's spin–orbit shift", "band_gap_eV": 1.68}}, "structure_before_relaxing": {"lattice_angstrom": [[3.163, 0.0, 0.0], [-1.5815, 2.7392, 0.0], [0.0, 0.0, 25.92]], "symbols": ["Mo", "S", "S", "Mo", "S", "S"], "positions_angstrom": [[0.0, 0.0, 9.898], [0.0, 1.826, 8.397], [0.0, 1.826, 11.4], [1.581, 0.913, 16.021], [0.0, 0.0, 14.52], [0.0, 0.0, 17.523]], "layer": [0, 0, 0, 1, 1, 1]}, "structure": {"lattice_angstrom": [[3.1735, 0.0, 0.0], [-1.5867, 2.7483, 0.0], [0.0, 0.0, 25.92]], "symbols": ["Mo", "S", "S", "Mo", "S", "S"], "positions_angstrom": [[0.0, 0.0, 9.851], [0.0, 1.832, 8.296], [0.0, 1.832, 11.407], [1.587, 0.916, 16.068], [0.0, 0.0, 14.513], [0.0, 0.0, 17.623]], "layer": [0, 0, 0, 1, 1, 1]}, "run_times": ["r²SCAN+rVV10 relaxation of the lattice in the DFT code, 2 runs (6 atoms): 124 to 190 s each on 4 vCPUs (AMD EPYC).", "r²SCAN+rVV10 relaxation, 3 runs (3 to 6 atoms): 9 s each on 4 vCPUs (AMD EPYC).", "r²SCAN+rVV10 single points, 6 runs (6 atoms): 35 to 276 s each on 4 vCPUs (AMD EPYC).", "r²SCAN+rVV10 band edges, 4 runs (3 to 6 atoms): 3 to 5 s each on 16 vCPUs (AMD EPYC).", "r²SCAN spin–orbit band edges, 2 runs (3 to 6 atoms): 8 to 18 s each on 16 vCPUs (AMD EPYC).", "HSE06 band edges, 2 runs (3 to 6 atoms): 5 to 21 s each on 16 vCPUs (AMD EPYC)."]}